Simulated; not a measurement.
{"formula": "RbPb2VCl8", "space_group": "P2/m", "property": "band gap", "method": {"name": "HSE06, without phonons or spin–orbit coupling, but for the values that name the coupling", "program": "dft", "known_error": "In our tests on 44 magnetic insulators of 3d metals, HSE06 missed the measured gap, mostly an edge of absorption, by 0.7 eV on average, and was usually too wide."}, "notes": ["Whether the gap is direct is judged in the zone of the magnetic cell, which is twice as large as the crystal's primitive cell and folds its bands.", "Excitations within a partly filled d shell can absorb light far below this gap.", "That is with the moments along c, and is only an estimate, since a magnet's band edges may be other states in the two methods.", "The remaining notes are on the crystal's structure and ground state.", "r²SCAN+U+rVV10 can choose the wrong magnetic order, or give one to a crystal that really has none."], "structure": {"cell": {"a": 6.28, "b": 8.686, "c": 6.486, "beta": 91.04}, "sites": [["Rb", "1a", 0, 0, 0], ["Pb", "2l", 0.5, 0.2596, 0.5], ["V", "1b", 0, 0.5, 0], ["Cl", "2m", 0.2576, 0, 0.5995], ["Cl", "2n", 0.2059, 0.5, 0.6882], ["Cl", "4o", 0.2329, 0.305, 0.1369]], "relaxed_in": "r²SCAN+U+rVV10 (U = 1 eV on V)", "starting_structure": "a calculated one from the Alexandria database"}, "values": {"band_gap_eV": 2.86, "gap_type": "direct", "least_direct_gap_eV": 2.86, "band_gap_with_spin_orbit_eV": 2.86, "sizes_of_the_largest_moments_within_atomic_spheres_μB": {"V": 1.76}}, "ground_state": {"method": "r²SCAN+U+rVV10", "program": "dft", "energy_above_hull_meV_per_atom": 105, "band_gap_eV": 1.53, "band_gap_with_spin_orbit_eV": 1.52, "magnetic_order": "antiferromagnetic"}, "notes_on_the_results": {"notes": ["Spin–orbit coupling doesn't change the gap in r²SCAN+U+rVV10 on this structure, and so is taken not to change HSE06's."]}, "run_times": {"this_property": ["HSE06 single point with band energies (24 atoms, 18 k-points, bands at 6 k-points, spin-polarised): 2.1 min on 32 vCPUs (Intel Xeon)."]}}